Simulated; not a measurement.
{"formula": "AgScO2", "space_group": "R-3m", "property": "point defect", "of": {"defect": "Ag vacancy"}, "method": {"name": "r²SCAN supercell at one k-point, searched from several starting structures in PBEsol, corrected for its size, and set against HSE06's band edges", "program": "VASP 6.6.1, with our DFT code for the band edges and the permittivity, and pydefect 0.10.1 for the correction", "known_error": "This sort of defect wasn't checked systematically, but donors' levels deeper than 0.1 eV were 0.4 eV from measured ones on average, and anion vacancies' 0.6 eV; formation energies were 0.5 eV off for Schottky and Frenkel pairs, nearly all in halides, and a like calculation of neutral oxygen vacancies was 0.8 eV off."}, "notes": ["Charges from +1 to −1 were calculated, in a supercell of 64 atoms whose images lie 9.7 Å apart. There, at one mean-value k-point, away from Γ, VASP relaxed seven defect structures with PBEsol, and then, with r²SCAN, the best at each charge that the defect held. A relaxation stops, often at its first step in the second functional, once it is predicted to gain under 4 meV more in the first or 8 meV in the second, and that gain is counted. One that runs out of steps may have up to 50 meV left. The size correction (after Kumagai and Oba) uses a static permittivity of 8.4 to 14.1 by axis.", "The remaining notes are on the crystal's structure and ground state.", "r²SCAN puts Cu's and Ag's filled d levels too high, so such a compound's gap is typically 0.8 to 1.5 eV too narrow, and can close."], "caution": "Some of these results are doubtful; see the notes after them.", "values": {"host_band_gap_eV": 3.51, "stable_charges": [0, -1], "transition_levels": [{"charges": "0/-1", "above_valence_band_eV": 0.07, "below_conduction_band_eV": 3.44, "kind": "shallow acceptor"}], "formation_energy_with_fermi_level_at_valence_band_top_eV": {"0": 2.4, "-1": 2.47}, "formation_energy_with_fermi_level_in_mid_gap_eV": 0.71, "growth_for_these_energies": {"chemical_potentials_from_elements_at_0_K_eV": {"Ag": 0.0}, "in_equilibrium_with": ["elemental Ag", "solid Sc₂O₃ from the Materials Project"]}}, "structure": {"cell": {"a": 3.204, "c": 18.604}, "sites": [["Ag", "3a", 0, 0, 0], ["Sc", "3b", 0, 0, 0.5], ["O", "6c", 0, 0, 0.1116]], "relaxed_in": "r²SCAN", "starting_structure": "a calculated one from the Materials Project"}, "ground_state": {"method": "r²SCAN", "program": "our DFT code", "energy_above_hull_meV_per_atom": 0, "magnetic_order": "none"}, "notes_on_the_results": {"notes": ["Aligned by the mean electrostatic potential, HSE06's valence-band top lies 0.61 eV below r²SCAN's, and its conduction-band bottom 0.39 eV above r²SCAN's, whose gap is 2.51 eV with the supercell's settings. Unless it is said below, a deep level stays put while those edges move, so its depth changes by that edge's shift.", "The level (0/−1) is shallow: no deeper state of its hole was found by a search that began in PBEsol, and a hydrogen-like model with a calculated band mass of 0.72 free-electron masses binds it by roughly 0.07 eV.", "At a charge of −1, its 2 nearest O (at first 2.08 Å away) move about 0.05 Å outwards.", "By these energies the crystal can't form from O₂ at 1000 K and 1 bar (−1.10 eV for O), so the growth that needs the least of that gas is taken, whether or not it is the best.", "With the Fermi level at the valence-band top, the formation energy is 2.79 eV at a charge of +1. By these runs that charge is never stable, and in a larger cell the defect may not keep it.", "With the Fermi level less than 1.04 eV below the conduction-band bottom its energy is below zero, so it would form until it had pushed the Fermi level back.", "HSE06 often makes so wide a gap too narrow, by a few tenths of an eV or, in the widest, by over 2 eV, so levels may lie further from one edge or both than is given, and one just inside the true gap may be missed. The edges' error also passes into the formation energies of charged states, and of those with a shallow or localised carrier."]}, "run_times": {"this_property": ["Our DFT code, r²SCAN single point (4 atoms, 196 k-points): 5 s on 4 vCPUs (AMD EPYC).", "Our DFT code, HSE06 single point with band energies, 2 runs (4 atoms, 196 k-points): 13 s (bands at 1 k-point) and 21 s (bands at 2 k-points) on 16 vCPUs (AMD EPYC).", "Our DFT code, r²SCAN single point with band energies (4 atoms, 432 k-points, bands at 4 k-points): 6 s on 4 vCPUs (AMD EPYC).", "Our DFT code, r²SCAN DFPT Γ-point phonons, permittivity and Born charges with their ground state (4 atoms, 196 k-points, further k-points of its own for the field's response): 20 s on 4 vCPUs (AMD EPYC).", "pydefect, finite-size charge corrections, 10 runs: 3 to 5 s each on 4 vCPUs (AMD EPYC), summing to 36 s.", "Its runs, timed or not, include those on the perfect crystal, and any on an element, but not those behind its hull of competing phases."]}}